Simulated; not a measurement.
{"material": "amorphous Al₀.₇Ta₀.₃O₁.₈ on GaN", "family": "amorphous insulators on GaN and silicon carbide", "design": {"channel": "GaN", "host": "Al", "guest": "Ta", "share": 0.3, "nitrogen": 0}, "what": "one periodic stack of amorphous Al₀.₇Ta₀.₃O₁.₈ and GaN(0001), with two interfaces", "formula": "Al28Ga120Ta12H18N120O81", "method": "Quenched from the melt with the learned potential PET-MAD, and partly relaxed in r²SCAN with the channel's inner planes held. The barriers use this stack's line-up, HSE06 edges for the channel, and dielectric-dependent PBE0 edges for the vibrating glass. The channel is two mirrored halves, whose backs are capped with hydrogen and face each other across a gap.", "check_against_measurements": {"summary": "Barriers for holes were compared with 18 photoemission values from three groups, mostly of simple oxides on GaN. A change of insulator within one group's values was 0.63 eV off, against 1.03 eV for predicting no change, but among the metal oxides alone it was hardly better than predicting no change. Barriers for electrons failed the same check (1.6 eV off, no better than no change), and oxynitrides, the interface's own dipole and the other properties are unchecked.", "properties": {"barrier for holes": {"bar": "missed, with an error in a change of 0.63 eV, where 0.5 was allowed and predicting no change gives 1.03", "least_change_taken_as_resolved": "0.65 eV"}}, "failed": {"barrier for electrons": "an error in a change of 1.63 eV, against a bar of 0.50 and 1.60 for predicting no change"}}, "known_limit": "Against 12 measured cases on GaN and SiC, ten of this method's conduction edges were within about 0.8 eV, as often high as low. MgO's was about 3 eV too low, and that of an oxide of Al and Ti 1.5 eV too high. So a change in the barrier for electrons between insulators was no better than predicting none.", "caveats": ["By our own rule, a cell is partly crystallised if its cations' strongest Bragg peak is over half a perfect crystal's. Glassy ones have 0.15 to 0.4 of it, and some lie between.", "The hybrid's gaps of these glasses can miss those of real films by about 2 eV either way. Silica's is 9.9 eV against a measured 8.9 (Afanas'ev and Stesmans, 2000), and MgO's barriers on GaN are 2.3 eV for holes and 0.1 for electrons, against a measured 1.2 and 2.8 (Supardan and colleagues, 2019)."], "against_photoemission": "This very pair wasn't compared. In the check's Al₂O₃ on GaN, the insulator's conduction edge over the channel's valence edge is 0.13 eV above the median of 3 series of measurements (whose values span 0.8 eV), and the barrier for holes is within 0.1 eV of the median of 2 series of measurements (whose values span 0.8 eV). This design may miss by another amount.", "quench_ps": 13.8, "partly_crystallised": false, "strongest_bragg_peak_of_the_cations": 0.177, "barriers_ev": {"electrons": 2.504, "holes": 0.985}, "r2scan_gap_at_one_k_point_ev": 2.077, "largest_force_left_ev_angstrom": 0.054, "structure_from_learned_potential": {"lattice_angstrom": [[9.567, 5.524, 0.0], [-9.567, 5.524, 0.0], [0.0, 0.0, 46.146]], "sites_fractional": [["Ga", 0.0117, 0.5037, 0.6091], ["Ga", 0.1775, 0.8449, 0.6082], ["Ga", 0.0094, 0.0016, 0.607], ["Ga", 0.1764, 0.3375, 0.6079], ["Ga", 0.339, 0.6671, 0.608], ["Ga", 0.34, 0.167, 0.6095], ["Ga", 0.5061, 0.5027, 0.605], ["Ga", 0.6735, 0.8384, 0.6044], ["Ga", 0.5057, 0.9999, 0.6091], ["Ga", 0.6779, 0.3332, 0.6082], ["Ga", 0.8414, 0.6677, 0.6079], ["Ga", 0.839, 0.1684, 0.6052], ["N", 0.1732, 0.6734, 0.5952], ["N", 0.3449, 0.0076, 0.5934], ["N", 0.1753, 0.1703, 0.5943], ["N", 0.3398, 0.5031, 0.5927], ["N", 0.504, 0.8327, 0.5934], ["N", 0.5089, 0.3343, 0.5951], ["N", 0.6746, 0.6691, 0.5935], ["N", 0.8421, 0.0031, 0.5927], ["N", 0.6708, 0.1649, 0.5933], ["N", 0.8436, 0.5023, 0.5948], ["N", 0.0046, 0.8332, 0.5938], ["N", 0.0088, 0.3365, 0.5939], ["Ga", 0.1672, 0.6679, 0.5524], ["Ga", 0.3351, 0.0014, 0.5518], ["Ga", 0.1683, 0.1675, 0.552], ["Ga", 0.3337, 0.5007, 0.5511], ["Ga", 0.4997, 0.8334, 0.5515], ["Ga", 0.5008, 0.3322, 0.5521], ["Ga", 0.668, 0.6669, 0.5512], ["Ga", 0.8349, 0.0007, 0.5509], ["Ga", 0.666, 0.1657, 0.5515], ["Ga", 0.8349, 0.5002, 0.5521], ["Ga", 0.0006, 0.8332, 0.5517], ["Ga", 0.0016, 0.3343, 0.5516], ["N", 0.0, 0.5, 0.5379], ["N", 0.1667, 0.8333, 0.5379], ["N", 0.0, 0.0, 0.5379], ["N", 0.1667, 0.3333, 0.5379], ["N", 0.3333, 0.6667, 0.5379], ["N", 0.3333, 0.1667, 0.5379], ["N", 0.5, 0.5, 0.5379], ["N", 0.6667, 0.8333, 0.5379], ["N", 0.5, 0.0, 0.5379], ["N", 0.6667, 0.3333, 0.5379], ["N", 0.8333, 0.6667, 0.5379], ["N", 0.8333, 0.1667, 0.5379], ["Ga", 0.0, 0.5, 0.4955], ["Ga", 0.1667, 0.8333, 0.4955], ["Ga", 0.0, 0.0, 0.4955], ["Ga", 0.1667, 0.3333, 0.4955], ["Ga", 0.3333, 0.6667, 0.4955], ["Ga", 0.3333, 0.1667, 0.4955], ["Ga", 0.5, 0.5, 0.4955], ["Ga", 0.6667, 0.8333, 0.4955], ["Ga", 0.5, 0.0, 0.4955], ["Ga", 0.6667, 0.3333, 0.4955], ["Ga", 0.8333, 0.6667, 0.4955], ["Ga", 0.8333, 0.1667, 0.4955], ["N", 0.1667, 0.6667, 0.4816], ["N", 0.3333, 1.0, 0.4816], ["N", 0.1667, 0.1667, 0.4816], ["N", 0.3333, 0.5, 0.4816], ["N", 0.5, 0.8333, 0.4816], ["N", 0.5, 0.3333, 0.4816], ["N", 0.6667, 0.6667, 0.4816], ["N", 0.8333, 1.0, 0.4816], ["N", 0.6667, 0.1667, 0.4816], ["N", 0.8333, 0.5, 0.4816], ["N", 0.0, 0.8333, 0.4816], ["N", 1.0, 0.3333, 0.4816], ["Ga", 0.1667, 0.6667, 0.4392], ["Ga", 0.3333, 1.0, 0.4392], ["Ga", 0.1667, 0.1667, 0.4392], ["Ga", 0.3333, 0.5, 0.4392], ["Ga", 0.5, 0.8333, 0.4392], ["Ga", 0.5, 0.3333, 0.4392], ["Ga", 0.6667, 0.6667, 0.4392], ["Ga", 0.8333, 1.0, 0.4392], ["Ga", 0.6667, 0.1667, 0.4392], ["Ga", 0.8333, 0.5, 0.4392], ["Ga", 0.0, 0.8333, 0.4392], ["Ga", 1.0, 0.3333, 0.4392], ["N", 0.0, 0.5, 0.4253], ["N", 0.1667, 0.8333, 0.4253], ["N", 0.0, 0.0, 0.4253], ["N", 0.1667, 0.3333, 0.4253], ["N", 0.3333, 0.6667, 0.4253], ["N", 0.3333, 0.1667, 0.4253], ["N", 0.5, 0.5, 0.4253], ["N", 0.6667, 0.8333, 0.4253], ["N", 0.5, 0.0, 0.4253], ["N", 0.6667, 0.3333, 0.4253], ["N", 0.8333, 0.6667, 0.4253], ["N", 0.8333, 0.1667, 0.4253], ["Ga", 0.0, 0.5, 0.3829], ["Ga", 0.1667, 0.8333, 0.3829], ["Ga", 0.0, 0.0, 0.3829], ["Ga", 0.1667, 0.3333, 0.3829], ["Ga", 0.3333, 0.6667, 0.3829], ["Ga", 0.3333, 0.1667, 0.3829], ["Ga", 0.5, 0.5, 0.3829], ["Ga", 0.6667, 0.8333, 0.3829], ["Ga", 0.5, 0.0, 0.3829], ["Ga", 0.6667, 0.3333, 0.3829], ["Ga", 0.8333, 0.6667, 0.3829], ["Ga", 0.8333, 0.1667, 0.3829], ["N", 0.1667, 0.6667, 0.369], ["N", 0.3333, 1.0, 0.369], ["N", 0.1667, 0.1667, 0.369], ["N", 0.3333, 0.5, 0.369], ["N", 0.5, 0.8333, 0.369], ["N", 0.5, 0.3333, 0.369], ["N", 0.6667, 0.6667, 0.369], ["N", 0.8333, 1.0, 0.369], ["N", 0.6667, 0.1667, 0.369], ["N", 0.8333, 0.5, 0.369], ["N", 0.0, 0.8333, 0.369], ["N", 1.0, 0.3333, 0.369], ["H", 0.3333, 1.0, 0.3469], ["H", 0.1667, 0.1667, 0.3469], ["H", 0.3333, 0.5, 0.3469], ["H", 0.5, 0.8333, 0.3469], ["H", 0.6667, 0.6667, 0.3469], ["H", 0.6667, 0.1667, 0.3469], ["H", 0.8333, 0.5, 0.3469], ["H", 0.0, 0.8333, 0.3469], ["H", 1.0, 0.3333, 0.3469], ["Ga", 0.9935, 0.4979, 0.9988], ["Ga", 0.1604, 0.8309, 0.9967], ["Ga", 0.0052, 0.0011, 0.0007], ["Ga", 0.1656, 0.3347, 0.0019], ["Ga", 0.3285, 0.6639, 0.0005], ["Ga", 0.3324, 0.1695, 0.0015], ["Ga", 0.4985, 0.5026, 0.0002], ["Ga", 0.6661, 0.8341, 0.9997], ["Ga", 0.4942, 0.9967, 0.0032], ["Ga", 0.6628, 0.3368, 0.0025], ["Ga", 0.8309, 0.6679, 0.0015], ["Ga", 0.833, 0.1676, 0.0004], ["N", 0.1625, 0.6655, 0.0127], ["N", 0.3257, 0.9972, 0.0132], ["N", 0.1667, 0.1695, 0.0156], ["N", 0.3322, 0.5005, 0.0145], ["N", 0.4975, 0.831, 0.0142], ["N", 0.4983, 0.3371, 0.0151], ["N", 0.6643, 0.6681, 0.0142], ["N", 0.8344, 0.0005, 0.0126], ["N", 0.6645, 0.1678, 0.0144], ["N", 0.8302, 0.4995, 0.0147], ["N", 0.9998, 0.8334, 0.0143], ["N", 0.9976, 0.3347, 0.0136], ["Ga", 0.1659, 0.6669, 0.0554], ["Ga", 0.3308, 0.9989, 0.056], ["Ga", 0.1666, 0.167, 0.057], ["Ga", 0.3336, 0.5, 0.0565], ["Ga", 0.4998, 0.8323, 0.0565], ["Ga", 0.4997, 0.3341, 0.0569], ["Ga", 0.6664, 0.6667, 0.0563], ["Ga", 0.8338, 0.9998, 0.0558], ["Ga", 0.667, 0.1672, 0.0567], ["Ga", 0.8335, 0.5002, 0.0566], ["Ga", 0.0009, 0.8335, 0.0562], ["Ga", 0.9997, 0.3341, 0.0562], ["N", 0.0, 0.5, 0.0702], ["N", 0.1667, 0.8333, 0.0702], ["N", 0.0, 0.0, 0.0702], ["N", 0.1667, 0.3333, 0.0702], ["N", 0.3333, 0.6667, 0.0702], ["N", 0.3333, 0.1667, 0.0702], ["N", 0.5, 0.5, 0.0702], ["N", 0.6667, 0.8333, 0.0702], ["N", 0.5, 0.0, 0.0702], ["N", 0.6667, 0.3333, 0.0702], ["N", 0.8333, 0.6667, 0.0702], ["N", 0.8333, 0.1667, 0.0702], ["Ga", 0.0, 0.5, 0.1126], ["Ga", 0.1667, 0.8333, 0.1126], ["Ga", 0.0, 0.0, 0.1126], ["Ga", 0.1667, 0.3333, 0.1126], ["Ga", 0.3333, 0.6667, 0.1126], ["Ga", 0.3333, 0.1667, 0.1126], ["Ga", 0.5, 0.5, 0.1126], ["Ga", 0.6667, 0.8333, 0.1126], ["Ga", 0.5, 0.0, 0.1126], ["Ga", 0.6667, 0.3333, 0.1126], ["Ga", 0.8333, 0.6667, 0.1126], ["Ga", 0.8333, 0.1667, 0.1126], ["N", 0.1667, 0.6667, 0.1264], ["N", 0.3333, 1.0, 0.1264], ["N", 0.1667, 0.1667, 0.1264], ["N", 0.3333, 0.5, 0.1264], ["N", 0.5, 0.8333, 0.1264], ["N", 0.5, 0.3333, 0.1264], ["N", 0.6667, 0.6667, 0.1264], ["N", 0.8333, 1.0, 0.1264], ["N", 0.6667, 0.1667, 0.1264], ["N", 0.8333, 0.5, 0.1264], ["N", 0.0, 0.8333, 0.1264], ["N", 1.0, 0.3333, 0.1264], ["Ga", 0.1667, 0.6667, 0.1688], ["Ga", 0.3333, 1.0, 0.1688], ["Ga", 0.1667, 0.1667, 0.1688], ["Ga", 0.3333, 0.5, 0.1688], ["Ga", 0.5, 0.8333, 0.1688], ["Ga", 0.5, 0.3333, 0.1688], ["Ga", 0.6667, 0.6667, 0.1688], ["Ga", 0.8333, 1.0, 0.1688], ["Ga", 0.6667, 0.1667, 0.1688], ["Ga", 0.8333, 0.5, 0.1688], ["Ga", 0.0, 0.8333, 0.1688], ["Ga", 1.0, 0.3333, 0.1688], ["N", 0.0, 0.5, 0.1827], ["N", 0.1667, 0.8333, 0.1827], ["N", 0.0, 0.0, 0.1827], ["N", 0.1667, 0.3333, 0.1827], ["N", 0.3333, 0.6667, 0.1827], ["N", 0.3333, 0.1667, 0.1827], ["N", 0.5, 0.5, 0.1827], ["N", 0.6667, 0.8333, 0.1827], ["N", 0.5, 0.0, 0.1827], ["N", 0.6667, 0.3333, 0.1827], ["N", 0.8333, 0.6667, 0.1827], ["N", 0.8333, 0.1667, 0.1827], ["Ga", 0.0, 0.5, 0.2251], ["Ga", 0.1667, 0.8333, 0.2251], ["Ga", 0.0, 0.0, 0.2251], ["Ga", 0.1667, 0.3333, 0.2251], ["Ga", 0.3333, 0.6667, 0.2251], ["Ga", 0.3333, 0.1667, 0.2251], ["Ga", 0.5, 0.5, 0.2251], ["Ga", 0.6667, 0.8333, 0.2251], ["Ga", 0.5, 0.0, 0.2251], ["Ga", 0.6667, 0.3333, 0.2251], ["Ga", 0.8333, 0.6667, 0.2251], ["Ga", 0.8333, 0.1667, 0.2251], ["N", 0.1667, 0.6667, 0.239], ["N", 0.3333, 1.0, 0.239], ["N", 0.1667, 0.1667, 0.239], ["N", 0.3333, 0.5, 0.239], ["N", 0.5, 0.8333, 0.239], ["N", 0.5, 0.3333, 0.239], ["N", 0.6667, 0.6667, 0.239], ["N", 0.8333, 1.0, 0.239], ["N", 0.6667, 0.1667, 0.239], ["N", 0.8333, 0.5, 0.239], ["N", 0.0, 0.8333, 0.239], ["N", 1.0, 0.3333, 0.239], ["H", 0.3333, 1.0, 0.2611], ["H", 0.1667, 0.1667, 0.2611], ["H", 0.3333, 0.5, 0.2611], ["H", 0.5, 0.8333, 0.2611], ["H", 0.6667, 0.6667, 0.2611], ["H", 0.6667, 0.1667, 0.2611], ["H", 0.8333, 0.5, 0.2611], ["H", 0.0, 0.8333, 0.2611], ["H", 1.0, 0.3333, 0.2611], ["O", 0.4079, 0.1793, 0.865], ["O", 0.5012, 0.9739, 0.6475], ["Al", 0.6641, 0.8857, 0.8449], ["O", 0.0161, 0.2075, 0.7459], ["O", 0.5338, 0.8124, 0.6954], ["Ta", 0.7767, 0.8272, 0.7857], ["Al", 0.5075, 0.9645, 0.8892], ["O", 0.5844, 0.9719, 0.8578], ["O", 0.1965, 0.917, 0.6442], ["O", 0.3174, 0.8991, 0.8827], ["Al", 0.2753, 0.7308, 0.898], ["O", 0.7025, 0.8433, 0.6449], ["O", 0.4388, 0.659, 0.7486], ["O", 0.5901, 0.3854, 0.909], ["Al", 0.8518, 0.0059, 0.6587], ["Ta", 0.0433, 0.4612, 0.8764], ["Al", 0.3947, 0.5001, 0.7288], ["Al", 0.4186, 0.8232, 0.6675], ["O", 0.5023, 0.0082, 0.9632], ["O", 0.3367, 0.1983, 0.65], ["O", 0.0339, 0.477, 0.6485], ["O", 0.0672, 0.0266, 0.963], ["O", 0.2721, 0.7766, 0.6905], ["O", 0.807, 0.1711, 0.9605], ["O", 0.7019, 0.6536, 0.8029], ["O", 0.0539, 0.508, 0.8386], ["Al", 0.9087, 0.3156, 0.6657], ["O", 0.7373, 0.8471, 0.7474], ["Ta", 0.1724, 0.1887, 0.9412], ["O", 0.0464, 0.3309, 0.688], ["O", 0.627, 0.3903, 0.791], ["O", 0.7285, 0.7222, 0.6934], ["Ta", 0.1793, 0.023, 0.6755], ["O", 0.4132, 0.4008, 0.6982], ["Al", 0.6577, 0.2918, 0.6803], ["O", 0.0048, 0.0102, 0.6468], ["O", 0.1348, 0.7993, 0.9568], ["O", 0.4603, 0.923, 0.7375], ["O", 0.3328, 0.6599, 0.6481], ["O", 0.2689, 0.5954, 0.8765], ["O", 0.2286, 0.3801, 0.6469], ["Al", 0.8712, 0.6893, 0.6851], ["O", 0.0629, 0.695, 0.793], ["Ta", 0.9715, 0.6488, 0.9396], ["Al", 0.7038, 0.8551, 0.7109], ["Al", 0.4566, 0.3442, 0.8814], ["O", 0.4246, 0.2492, 0.7474], ["O", 0.4974, 0.5934, 0.9053], ["O", 0.3349, 0.286, 0.9143], ["O", 0.5136, 0.2043, 0.7019], ["Ta", 0.2459, 0.0094, 0.8609], ["O", 0.0279, 0.1349, 0.9132], ["O", 0.5027, 0.51, 0.959], ["Ta", 0.6464, 0.163, 0.9467], ["Ta", 0.4432, 0.0868, 0.7398], ["O", 0.0972, 0.4658, 0.7772], ["O", 0.359, 0.4118, 0.8618], ["O", 0.303, 0.3863, 0.7582], ["Al", 0.1291, 0.7904, 0.7126], ["O", 0.0889, 0.9699, 0.8837], ["O", 0.0569, 0.8269, 0.7451], ["O", 0.5562, 0.5057, 0.7429], ["O", 0.1696, 0.1484, 0.8454], ["Al", 0.4268, 0.5907, 0.8707], ["Ta", 0.1182, 0.8778, 0.7829], ["Al", 0.0472, 0.5814, 0.7653], ["Al", 0.2675, 0.32, 0.83], ["O", 0.8454, 0.0201, 0.6967], ["O", 0.722, 0.3195, 0.6459], ["O", 0.6058, 0.1188, 0.9085], ["O", 0.0235, 0.8517, 0.6893], ["O", 0.6224, 0.1868, 0.756], ["O", 0.8382, 0.3056, 0.8039], ["O", 0.6262, 0.3164, 0.9611], ["Al", 0.0146, 0.1825, 0.7095], ["O", 0.8699, 0.464, 0.7535], ["O", 0.5564, 0.7077, 0.8491], ["O", 0.3054, 0.9999, 0.77], ["O", 0.8427, 0.6676, 0.9626], ["O", 0.8577, 0.4071, 0.8835], ["O", 0.1429, 0.1518, 0.6941], ["Al", 0.4648, 0.3859, 0.7722], ["O", 0.037, 0.2881, 0.8706], ["O", 0.3489, 0.2112, 0.9624], ["O", 0.8082, 0.3042, 0.6966], ["O", 0.9685, 0.618, 0.7014], ["Al", 0.4893, 0.3555, 0.9413], ["O", 0.8104, 0.6562, 0.6481], ["Al", 0.7447, 0.4796, 0.8874], ["O", 0.6997, 0.4565, 0.6995], ["Al", 0.5307, 0.3701, 0.7182], ["O", 0.9587, 0.4947, 0.9595], ["O", 0.2697, 0.9908, 0.7079], ["O", 0.3352, 0.64, 0.9608], ["Al", 0.1912, 0.4938, 0.6697], ["O", 0.5161, 0.5156, 0.6461], ["Al", 0.6105, 0.4866, 0.8203], ["Ta", 0.3614, 0.7357, 0.7255], ["O", 0.6325, 0.4601, 0.8572], ["O", 0.972, 0.9184, 0.7924], ["O", 0.1607, 0.3234, 0.9617], ["Al", 0.8487, 0.4578, 0.7163], ["O", 0.8418, 0.9748, 0.861], ["O", 0.7144, 0.9188, 0.8079], ["O", 0.2049, 0.936, 0.8247], ["O", 0.6483, 0.8127, 0.9595], ["Al", 0.012, 0.3851, 0.8106], ["Al", 0.364, 0.3628, 0.6625], ["Al", 0.7363, 0.3264, 0.7788], ["O", 0.2936, 0.5486, 0.7032], ["Al", 0.1347, 0.3295, 0.769], ["O", 0.4235, 0.3957, 0.8094], ["Al", 0.6611, 0.6739, 0.658], ["Ta", 0.0166, 0.0981, 0.8732], ["O", 0.1008, 0.6196, 0.9072], ["Ta", 0.4931, 0.6801, 0.9396], ["O", 0.176, 0.6853, 0.7395], ["O", 0.8521, 0.1573, 0.6455], ["O", 0.4483, 0.8087, 0.9131], ["O", 0.1264, 0.3092, 0.8092], ["O", 0.8649, 0.6295, 0.9058]]}, "structure_after_r2scan": {"lattice_angstrom": [[9.567, 5.524, 0.0], [-9.567, 5.524, 0.0], [0.0, 0.0, 46.146]], "sites_fractional": [["Ga", 0.0073, 0.5007, 0.6094], ["Ga", 0.1733, 0.842, 0.6083], ["Ga", 0.0054, 0.999, 0.6072], ["Ga", 0.1721, 0.3345, 0.6079], ["Ga", 0.3349, 0.6641, 0.6083], ["Ga", 0.3355, 0.1636, 0.6097], ["Ga", 0.5022, 0.4997, 0.6051], ["Ga", 0.6699, 0.8356, 0.6044], ["Ga", 0.5017, 0.9964, 0.6095], ["Ga", 0.6732, 0.3298, 0.6083], ["Ga", 0.8374, 0.6648, 0.6081], ["Ga", 0.8356, 0.1661, 0.6053], ["N", 0.1694, 0.6705, 0.5953], ["N", 0.3414, 0.0048, 0.5936], ["N", 0.1716, 0.1676, 0.5944], ["N", 0.3361, 0.5004, 0.5928], ["N", 0.5004, 0.8298, 0.5936], ["N", 0.5049, 0.3317, 0.5952], ["N", 0.671, 0.6663, 0.5935], ["N", 0.8386, 0.0007, 0.5928], ["N", 0.6671, 0.162, 0.5935], ["N", 0.8395, 0.4994, 0.595], ["N", 0.0008, 0.8307, 0.5939], ["N", 0.0054, 0.3342, 0.594], ["Ga", 0.1667, 0.6675, 0.5525], ["Ga", 0.3349, 0.0012, 0.552], ["Ga", 0.1678, 0.1671, 0.5521], ["Ga", 0.3332, 0.5005, 0.5512], ["Ga", 0.4991, 0.8331, 0.5516], ["Ga", 0.5003, 0.3318, 0.5523], ["Ga", 0.6676, 0.6666, 0.5512], ["Ga", 0.8346, 0.0005, 0.551], ["Ga", 0.6655, 0.1652, 0.5517], ["Ga", 0.8345, 0.4999, 0.5523], ["Ga", 0.0001, 0.8328, 0.5518], ["Ga", 0.0013, 0.3341, 0.5518], ["N", 0.0, 0.5, 0.5379], ["N", 0.1667, 0.8333, 0.5379], ["N", 0.0, 0.0, 0.5379], ["N", 0.1667, 0.3333, 0.5379], ["N", 0.3333, 0.6667, 0.5379], ["N", 0.3333, 0.1667, 0.5379], ["N", 0.5, 0.5, 0.5379], ["N", 0.6667, 0.8333, 0.5379], ["N", 0.5, 0.0, 0.5379], ["N", 0.6667, 0.3333, 0.5379], ["N", 0.8333, 0.6667, 0.5379], ["N", 0.8333, 0.1667, 0.5379], ["Ga", 0.0, 0.5, 0.4955], ["Ga", 0.1667, 0.8333, 0.4955], ["Ga", 0.0, 0.0, 0.4955], ["Ga", 0.1667, 0.3333, 0.4955], ["Ga", 0.3333, 0.6667, 0.4955], ["Ga", 0.3333, 0.1667, 0.4955], ["Ga", 0.5, 0.5, 0.4955], ["Ga", 0.6667, 0.8333, 0.4955], ["Ga", 0.5, 0.0, 0.4955], ["Ga", 0.6667, 0.3333, 0.4955], ["Ga", 0.8333, 0.6667, 0.4955], ["Ga", 0.8333, 0.1667, 0.4955], ["N", 0.1667, 0.6667, 0.4816], ["N", 0.3333, 1.0, 0.4816], ["N", 0.1667, 0.1667, 0.4816], ["N", 0.3333, 0.5, 0.4816], ["N", 0.5, 0.8333, 0.4816], ["N", 0.5, 0.3333, 0.4816], ["N", 0.6667, 0.6667, 0.4816], ["N", 0.8333, 1.0, 0.4816], ["N", 0.6667, 0.1667, 0.4816], ["N", 0.8333, 0.5, 0.4816], ["N", 0.0, 0.8333, 0.4816], ["N", 1.0, 0.3333, 0.4816], ["Ga", 0.1667, 0.6667, 0.4392], ["Ga", 0.3333, 1.0, 0.4392], ["Ga", 0.1667, 0.1667, 0.4392], ["Ga", 0.3333, 0.5, 0.4392], ["Ga", 0.5, 0.8333, 0.4392], ["Ga", 0.5, 0.3333, 0.4392], ["Ga", 0.6667, 0.6667, 0.4392], ["Ga", 0.8333, 1.0, 0.4392], ["Ga", 0.6667, 0.1667, 0.4392], ["Ga", 0.8333, 0.5, 0.4392], ["Ga", 0.0, 0.8333, 0.4392], ["Ga", 1.0, 0.3333, 0.4392], ["N", 0.0, 0.5, 0.4253], ["N", 0.1667, 0.8333, 0.4253], ["N", 0.0, 0.0, 0.4253], ["N", 0.1667, 0.3333, 0.4253], ["N", 0.3333, 0.6667, 0.4253], ["N", 0.3333, 0.1667, 0.4253], ["N", 0.5, 0.5, 0.4253], ["N", 0.6667, 0.8333, 0.4253], ["N", 0.5, 0.0, 0.4253], ["N", 0.6667, 0.3333, 0.4253], ["N", 0.8333, 0.6667, 0.4253], ["N", 0.8333, 0.1667, 0.4253], ["Ga", 0.0, 0.5, 0.3829], ["Ga", 0.1667, 0.8333, 0.3829], ["Ga", 0.0, 0.0, 0.3829], ["Ga", 0.1667, 0.3333, 0.3829], ["Ga", 0.3333, 0.6667, 0.3829], ["Ga", 0.3333, 0.1667, 0.3829], ["Ga", 0.5, 0.5, 0.3829], ["Ga", 0.6667, 0.8333, 0.3829], ["Ga", 0.5, 0.0, 0.3829], ["Ga", 0.6667, 0.3333, 0.3829], ["Ga", 0.8333, 0.6667, 0.3829], ["Ga", 0.8333, 0.1667, 0.3829], ["N", 0.1667, 0.6667, 0.369], ["N", 0.3333, 1.0, 0.369], ["N", 0.1667, 0.1667, 0.369], ["N", 0.3333, 0.5, 0.369], ["N", 0.5, 0.8333, 0.369], ["N", 0.5, 0.3333, 0.369], ["N", 0.6667, 0.6667, 0.369], ["N", 0.8333, 1.0, 0.369], ["N", 0.6667, 0.1667, 0.369], ["N", 0.8333, 0.5, 0.369], ["N", 0.0, 0.8333, 0.369], ["N", 1.0, 0.3333, 0.369], ["H", 0.3333, 1.0, 0.3469], ["H", 0.1667, 0.1667, 0.3469], ["H", 0.3333, 0.5, 0.3469], ["H", 0.5, 0.8333, 0.3469], ["H", 0.6667, 0.6667, 0.3469], ["H", 0.6667, 0.1667, 0.3469], ["H", 0.8333, 0.5, 0.3469], ["H", 0.0, 0.8333, 0.3469], ["H", 1.0, 0.3333, 0.3469], ["Ga", 0.9923, 0.498, 0.9987], ["Ga", 0.1584, 0.8299, 0.9965], ["Ga", 0.0042, 0.0006, 0.0006], ["Ga", 0.1643, 0.3339, 0.0015], ["Ga", 0.3278, 0.6635, 0.0003], ["Ga", 0.3311, 0.1689, 0.0012], ["Ga", 0.4973, 0.5016, 0.0001], ["Ga", 0.6647, 0.8329, 0.9993], ["Ga", 0.4936, 0.9972, 0.0026], ["Ga", 0.6615, 0.3362, 0.0021], ["Ga", 0.8299, 0.6673, 0.0014], ["Ga", 0.8312, 0.1673, 0.9998], ["N", 0.1617, 0.6651, 0.0126], ["N", 0.3247, 0.9967, 0.013], ["N", 0.166, 0.1694, 0.0156], ["N", 0.3311, 0.4997, 0.0144], ["N", 0.4969, 0.8314, 0.0139], ["N", 0.4972, 0.3365, 0.015], ["N", 0.6631, 0.6676, 0.0142], ["N", 0.833, 0.0002, 0.0123], ["N", 0.6636, 0.1676, 0.0144], ["N", 0.8289, 0.4989, 0.0148], ["N", 0.9988, 0.8329, 0.0144], ["N", 0.9962, 0.3341, 0.0133], ["Ga", 0.1657, 0.6668, 0.0553], ["Ga", 0.3307, 0.9988, 0.0558], ["Ga", 0.1667, 0.1671, 0.0569], ["Ga", 0.3333, 0.4999, 0.0564], ["Ga", 0.4997, 0.8325, 0.0563], ["Ga", 0.4996, 0.3342, 0.0568], ["Ga", 0.6662, 0.6667, 0.0562], ["Ga", 0.8335, 0.9998, 0.0556], ["Ga", 0.6668, 0.1673, 0.0565], ["Ga", 0.8332, 0.5, 0.0565], ["Ga", 0.0007, 0.8334, 0.0561], ["Ga", 0.9995, 0.3339, 0.056], ["N", 0.0, 0.5, 0.0702], ["N", 0.1667, 0.8333, 0.0702], ["N", 0.0, 0.0, 0.0702], ["N", 0.1667, 0.3333, 0.0702], ["N", 0.3333, 0.6667, 0.0702], ["N", 0.3333, 0.1667, 0.0702], ["N", 0.5, 0.5, 0.0702], ["N", 0.6667, 0.8333, 0.0702], ["N", 0.5, 0.0, 0.0702], ["N", 0.6667, 0.3333, 0.0702], ["N", 0.8333, 0.6667, 0.0702], ["N", 0.8333, 0.1667, 0.0702], ["Ga", 0.0, 0.5, 0.1126], ["Ga", 0.1667, 0.8333, 0.1126], ["Ga", 0.0, 0.0, 0.1126], ["Ga", 0.1667, 0.3333, 0.1126], ["Ga", 0.3333, 0.6667, 0.1126], ["Ga", 0.3333, 0.1667, 0.1126], ["Ga", 0.5, 0.5, 0.1126], ["Ga", 0.6667, 0.8333, 0.1126], ["Ga", 0.5, 0.0, 0.1126], ["Ga", 0.6667, 0.3333, 0.1126], ["Ga", 0.8333, 0.6667, 0.1126], ["Ga", 0.8333, 0.1667, 0.1126], ["N", 0.1667, 0.6667, 0.1264], ["N", 0.3333, 1.0, 0.1264], ["N", 0.1667, 0.1667, 0.1264], ["N", 0.3333, 0.5, 0.1264], ["N", 0.5, 0.8333, 0.1264], ["N", 0.5, 0.3333, 0.1264], ["N", 0.6667, 0.6667, 0.1264], ["N", 0.8333, 1.0, 0.1264], ["N", 0.6667, 0.1667, 0.1264], ["N", 0.8333, 0.5, 0.1264], ["N", 0.0, 0.8333, 0.1264], ["N", 1.0, 0.3333, 0.1264], ["Ga", 0.1667, 0.6667, 0.1688], ["Ga", 0.3333, 1.0, 0.1688], ["Ga", 0.1667, 0.1667, 0.1688], ["Ga", 0.3333, 0.5, 0.1688], ["Ga", 0.5, 0.8333, 0.1688], ["Ga", 0.5, 0.3333, 0.1688], ["Ga", 0.6667, 0.6667, 0.1688], ["Ga", 0.8333, 1.0, 0.1688], ["Ga", 0.6667, 0.1667, 0.1688], ["Ga", 0.8333, 0.5, 0.1688], ["Ga", 0.0, 0.8333, 0.1688], ["Ga", 1.0, 0.3333, 0.1688], ["N", 0.0, 0.5, 0.1827], ["N", 0.1667, 0.8333, 0.1827], ["N", 0.0, 0.0, 0.1827], ["N", 0.1667, 0.3333, 0.1827], ["N", 0.3333, 0.6667, 0.1827], ["N", 0.3333, 0.1667, 0.1827], ["N", 0.5, 0.5, 0.1827], ["N", 0.6667, 0.8333, 0.1827], ["N", 0.5, 0.0, 0.1827], ["N", 0.6667, 0.3333, 0.1827], ["N", 0.8333, 0.6667, 0.1827], ["N", 0.8333, 0.1667, 0.1827], ["Ga", 0.0, 0.5, 0.2251], ["Ga", 0.1667, 0.8333, 0.2251], ["Ga", 0.0, 0.0, 0.2251], ["Ga", 0.1667, 0.3333, 0.2251], ["Ga", 0.3333, 0.6667, 0.2251], ["Ga", 0.3333, 0.1667, 0.2251], ["Ga", 0.5, 0.5, 0.2251], ["Ga", 0.6667, 0.8333, 0.2251], ["Ga", 0.5, 0.0, 0.2251], ["Ga", 0.6667, 0.3333, 0.2251], ["Ga", 0.8333, 0.6667, 0.2251], ["Ga", 0.8333, 0.1667, 0.2251], ["N", 0.1667, 0.6667, 0.239], ["N", 0.3333, 1.0, 0.239], ["N", 0.1667, 0.1667, 0.239], ["N", 0.3333, 0.5, 0.239], ["N", 0.5, 0.8333, 0.239], ["N", 0.5, 0.3333, 0.239], ["N", 0.6667, 0.6667, 0.239], ["N", 0.8333, 1.0, 0.239], ["N", 0.6667, 0.1667, 0.239], ["N", 0.8333, 0.5, 0.239], ["N", 0.0, 0.8333, 0.239], ["N", 1.0, 0.3333, 0.239], ["H", 0.3333, 1.0, 0.2611], ["H", 0.1667, 0.1667, 0.2611], ["H", 0.3333, 0.5, 0.2611], ["H", 0.5, 0.8333, 0.2611], ["H", 0.6667, 0.6667, 0.2611], ["H", 0.6667, 0.1667, 0.2611], ["H", 0.8333, 0.5, 0.2611], ["H", 0.0, 0.8333, 0.2611], ["H", 1.0, 0.3333, 0.2611], ["O", 0.3995, 0.1728, 0.8652], ["O", 0.4913, 0.9658, 0.6479], ["Al", 0.6534, 0.8797, 0.8448], ["O", 0.001, 0.1949, 0.7464], ["O", 0.5218, 0.8044, 0.6958], ["Ta", 0.7643, 0.8189, 0.7855], ["Al", 0.4985, 0.9604, 0.8885], ["O", 0.5721, 0.9653, 0.8569], ["O", 0.1901, 0.9137, 0.6442], ["O", 0.3086, 0.8938, 0.883], ["Al", 0.2676, 0.7262, 0.898], ["O", 0.6956, 0.8392, 0.6449], ["O", 0.4226, 0.6475, 0.7491], ["O", 0.5836, 0.3769, 0.9089], ["Al", 0.8435, 0.0011, 0.6589], ["Ta", 0.0364, 0.455, 0.8765], ["Al", 0.3798, 0.49, 0.729], ["Al", 0.4067, 0.8148, 0.6679], ["O", 0.5016, 0.0115, 0.9627], ["O", 0.3289, 0.195, 0.65], ["O", 0.0237, 0.4701, 0.6489], ["O", 0.0658, 0.0235, 0.9632], ["O", 0.2591, 0.7664, 0.6908], ["O", 0.8028, 0.1695, 0.96], ["O", 0.6889, 0.6459, 0.8031], ["O", 0.0455, 0.5001, 0.8387], ["Al", 0.8972, 0.3092, 0.6662], ["O", 0.7229, 0.8378, 0.7473], ["Ta", 0.1677, 0.1844, 0.9408], ["O", 0.0344, 0.3227, 0.6885], ["O", 0.6115, 0.3809, 0.7914], ["O", 0.7196, 0.7169, 0.6935], ["Ta", 0.1714, 0.0176, 0.6758], ["O", 0.398, 0.39, 0.6984], ["Al", 0.6437, 0.2817, 0.6805], ["O", 0.9964, 0.0056, 0.6469], ["O", 0.1301, 0.7955, 0.9569], ["O", 0.4494, 0.915, 0.7379], ["O", 0.3226, 0.6529, 0.6482], ["O", 0.2603, 0.5887, 0.8771], ["O", 0.2191, 0.374, 0.6472], ["Al", 0.8616, 0.6833, 0.6852], ["O", 0.0476, 0.6839, 0.7933], ["Ta", 0.9667, 0.6461, 0.9393], ["Al", 0.6917, 0.8483, 0.711], ["Al", 0.4505, 0.3386, 0.881], ["O", 0.4082, 0.2378, 0.7479], ["O", 0.4902, 0.5862, 0.9053], ["O", 0.3296, 0.2831, 0.9141], ["O", 0.4984, 0.1933, 0.7018], ["Ta", 0.2362, 0.0038, 0.8607], ["O", 0.0199, 0.1285, 0.9137], ["O", 0.4984, 0.5071, 0.9592], ["Ta", 0.6446, 0.1646, 0.9456], ["Ta", 0.4297, 0.0772, 0.7401], ["O", 0.0798, 0.4537, 0.7769], ["O", 0.3497, 0.4054, 0.862], ["O", 0.2872, 0.3759, 0.7584], ["Al", 0.1172, 0.7824, 0.7128], ["O", 0.0802, 0.963, 0.8842], ["O", 0.0418, 0.8178, 0.7451], ["O", 0.5401, 0.4943, 0.7432], ["O", 0.1589, 0.142, 0.8458], ["Al", 0.4181, 0.5842, 0.8709], ["Ta", 0.1038, 0.8667, 0.7829], ["Al", 0.0318, 0.5715, 0.7653], ["Al", 0.2543, 0.3141, 0.8305], ["O", 0.8333, 0.013, 0.6967], ["O", 0.7107, 0.313, 0.6462], ["O", 0.6019, 0.1135, 0.9078], ["O", 0.0156, 0.8437, 0.6887], ["O", 0.6104, 0.181, 0.7558], ["O", 0.8237, 0.2993, 0.8044], ["O", 0.623, 0.3157, 0.9611], ["Al", 0.0012, 0.1734, 0.71], ["O", 0.854, 0.4568, 0.7538], ["O", 0.5487, 0.7021, 0.8498], ["O", 0.2919, 0.9887, 0.7703], ["O", 0.8386, 0.6654, 0.9626], ["O", 0.8508, 0.4025, 0.8838], ["O", 0.1285, 0.1401, 0.6949], ["Al", 0.449, 0.3756, 0.7725], ["O", 0.0301, 0.2819, 0.8712], ["O", 0.3456, 0.2081, 0.9622], ["O", 0.7949, 0.2959, 0.697], ["O", 0.954, 0.6089, 0.702], ["Al", 0.4835, 0.3526, 0.941], ["O", 0.8018, 0.651, 0.6482], ["Al", 0.7374, 0.4743, 0.8873], ["O", 0.6833, 0.4453, 0.6997], ["Al", 0.5148, 0.3583, 0.7185], ["O", 0.9538, 0.4925, 0.9595], ["O", 0.2567, 0.9805, 0.7087], ["O", 0.3331, 0.6384, 0.9607], ["Al", 0.1796, 0.4857, 0.67], ["O", 0.5081, 0.512, 0.6462], ["Al", 0.5972, 0.4795, 0.8203], ["Ta", 0.3487, 0.7272, 0.7261], ["O", 0.6224, 0.4543, 0.8574], ["O", 0.9596, 0.9094, 0.7927], ["O", 0.1565, 0.3192, 0.9615], ["Al", 0.8321, 0.4487, 0.7167], ["O", 0.8289, 0.9679, 0.8619], ["O", 0.7042, 0.912, 0.8079], ["O", 0.192, 0.9266, 0.8249], ["O", 0.6442, 0.8096, 0.9593], ["Al", 0.9974, 0.3759, 0.8107], ["Al", 0.3567, 0.3596, 0.6624], ["Al", 0.7215, 0.3184, 0.7792], ["O", 0.2816, 0.5407, 0.7034], ["Al", 0.1192, 0.3185, 0.7693], ["O", 0.4096, 0.3892, 0.8097], ["Al", 0.6535, 0.6699, 0.6581], ["Ta", 0.0052, 0.0889, 0.8736], ["O", 0.0929, 0.6161, 0.9072], ["Ta", 0.4895, 0.6779, 0.9391], ["O", 0.1635, 0.6779, 0.7401], ["O", 0.8438, 0.1524, 0.6456], ["O", 0.4421, 0.8047, 0.9128], ["O", 0.1124, 0.3008, 0.8096], ["O", 0.8547, 0.6244, 0.9061]]}, "definitions": "The barrier for holes is the channel's valence edge less the insulator's, and that for electrons is the insulator's conduction edge less the channel's. By our own rule, the glass's valence edge passes over one filled level for every 20 anions, which in oxides usually puts it 0.2 to 0.7 eV under the highest, and with nitrogen can put it further. Its conduction edge passes over up to as many empty levels that are spread over fewer than ten atoms.", "run_times": ["r²SCAN and HSE06 on the channel's crystal (4 atoms): 11 s on 16 vCPUs (Intel Xeon).", "melt, quench and vibrations of the glass with PET-MAD, 6 runs (112 atoms): 2,034 to 2,178 s each on 4 vCPUs (AMD EPYC).", "r²SCAN relaxation of the glass in the DFT code, 6 runs (112 atoms): 104 to 454 s each on 16 vCPUs (AMD EPYC, Intel Xeon).", "levels of the glass in the DFT code, once with HSE06 and twice with dielectric-dependent PBE0, 6 runs (112 atoms): 170 to 621 s each on 16 vCPUs (AMD EPYC, Intel Xeon).", "melt and quench of the insulator on the channel with PET-MAD, 10 runs (289 atoms): 720 to 1,688 s each on 16 vCPUs (AMD EPYC, Intel Xeon).", "r²SCAN relaxation of the stack in the DFT code, 10 runs (379 atoms): 298 to 665 s each on 16 vCPUs (AMD EPYC, Intel Xeon)."]}